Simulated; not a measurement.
{"formula": "Ti6BBi2", "space_group": "P-62m", "property": "optical response and colour of a metal", "method": {"name": "r²SCAN", "program": "dft", "known_error": "In our tests on 21 metals, its reflectance near 633 nm missed the measured one by 4 percentage points in the median, but by 19 to 28 in copper, TiN and AuAl₂, and in an earlier test by 38 in VN."}, "notes": ["The spectrum is that of independent particles, without local fields or spin–orbit coupling. The free electrons' damping isn't calculated, but taken as 0.1 eV. The transitions between bands are smeared by 0.1 eV, and their lifetimes, which would smooth peaks and dips, are left out.", "A reflectance is a flat surface's at normal incidence, and the colour is that of its mirror reflection in daylight. They and ε are means over polarisations. The film is free-standing and has that mean ε, and the sunlight is AM1.5G. The sphere is far smaller than the wavelength, and a value for a range is a mean over photon energy. The dip is the lowest clear local minimum from 390 to 750 nm, and its place is only rough.", "The lowest plasmon is taken as the first energy at which ε₁ rises through zero with an ε₂ under 2, or under 5 if that zero is sharp. The strongest peak of energy loss can lie far higher. Over 8 eV ε₁ often grazes zero, so the plasmon can be many eV wide, and another zero could have counted. Its energy hasn't been tested against measurement."], "structure": {"cell": {"a": 7.121, "c": 3.588}, "sites": [["Ti", "3f", 0.3623, 0, 0], ["Ti", "3g", 0.7827, 0, 0.5], ["B", "1a", 0, 0, 0], ["Bi", "2d", "1/3", "2/3", 0.5]], "relaxed_in": "r²SCAN", "starting_structure": "a guess, made by putting other elements into another crystal's structure, and relaxing or resizing it with learned potentials"}, "values": {"unscreened_plasma_energy_of_free_electrons_eV": 1.51, "least_unscreened_plasma_energy_over_polarisations_eV": 1.11, "polarisation_of_plasmon_and_onset": "along c", "lowest_plasmon_eV": 17.82, "interband_onset_eV": null, "reflectance_percent": {"450 nm": 49, "550 nm": 43, "633 nm": 53, "650 nm": 55}, "permittivity_at_633_nm": {"ε1": -1.2, "ε2": 18}, "dip_in_reflectance": {"wavelength_nm": 520, "reflectance_percent": 42}, "interband_ε2": {"0.5 eV": 50, "0.75 eV": 50, "1 eV": 32, "1.25 eV": 36, "1.5 eV": 32, "2 eV": 16, "3 eV": 16, "5 eV": 11}, "plasmonic_quality_−ε1/ε2_at_633_nm": 0.07, "colour_CIELAB": {"L*": 73, "a*": 8, "b*": -3, "C*": 9}, "sunlight_absorbed_by_an_opaque_piece_percent": 46, "daylight_through_a_10_nm_film_percent": 30, "width_of_hyperbolic_range_eV": 0.0, "absorption_of_a_small_sphere_in_water_um2_per_um3": {"400 to 700 nm": 13, "700 to 1350 nm": 4.2}, "mean_interband_ε2_from_800_to_2500_nm": 40}, "ground_state": {"method": "r²SCAN", "program": "dft", "energy_above_hull_meV_per_atom": 0, "magnetic_order": "none"}, "notes_on_the_results": {"notes": ["The free electrons' plasma energy is 1.51 eV (1.1 across c and 2.1 along c). The plasmon is given for light polarised along c, where the crystal conducts best. That polarisation's ε₁ first rises through zero at 0.25 eV, but with an ε₂ of 41 that is too damped to count as a plasmon. The lowest zero that is sharp, or has little loss, is the plasmon at 17.82 eV.", "Up to 8 eV, the mean ε₂ of the transitions between bands has local peaks of 57 at 0.6 eV, 19 at 2.7 eV and 14 at 5.6 eV. For light polarised along c, the ε₂ of the transitions between bands is already over 1 at 0.3 eV, the lowest energy that is looked at, so no onset is given. A clear window, in which it stays under 1 just above the plasmon, is looked for only where the plasmon lies under 5 eV.", "At 633 nm, depending on the polarisation, it reflects 52% across c and 55% along c, a contrast of 3 points.", "Between 0.5 and 5 eV, a small sphere of it in water absorbs with its most prominent peak at 2.10 eV, where its cross-section for each volume is 14 μm² per μm³ and ε is 1.6 + 13i. By 5 eV that cross-section has risen further, to 44. The sphere's plasmon needs ε₁ near −3.5 and a small ε₂.", "From 2.76 eV to 3.44 eV, ε₁ is negative for one polarisation and positive for another, and that is the widest of several such stretches. But to count as hyperbolic it has to be larger in size than ε₂ in both, and no such range is 0.05 eV wide. Within that stretch it comes nearest at 3.12 eV, where ε is 4.5 + 14i across c and −2.1 + 14i along c."]}, "run_times": {"this_property": ["r²SCAN single point with independent-particle optics (9 atoms, 432 k-points, 77 empty bands, k·p interpolation between the k-points): 23 min on 4 vCPUs (AMD EPYC)."]}}